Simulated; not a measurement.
{"formula": "Tb7CoI12", "space_group": "R-3", "property": "orbital make-up of the electronic states", "method": {"name": "r²SCAN+rVV10, with Löwdin's projections of the states", "program": "our DFT code", "known_error": "In our tests on 61 crystals, our DFT code and VASP agreed within 0.05 eV on a centre and 1 point on a share nine times in ten, but another choice of orbitals often changes a share by 10 to 60% of itself, and typically moves a centre by 0.1 eV, or by 0.3 for an early metal's d and 0.7 for a metal's p."}, "notes": ["Our DFT code projects the states on free atoms' orbitals, made orthogonal by Löwdin's method, and our own script averages over energy, so counts and shares are approximate.", "A shell's centre is the mean energy of the middle 80% of its filled states, over all its element's atoms, and its marks are the means around their 10% and 90% points. Its count includes its share of the bonds, so a formally empty shell has one too.", "Energies are from the valence-band top, and states are counted down to −12 eV, or −17 for Tb 5d and I 5p. A shell may have gaps between its marks, so its centre is a mean and needn't be a level. Weight in a distant band can pull a mark far out, and the centre too.", "The shares of the highest filled and the lowest empty state are means over any states that are degenerate with them. Those within 0.3 eV can differ, since a flatter band nearby can outweigh that state.", "The rest of the states lies in shells that aren't named, such as most elements' outer s, or in no orbital, as between the atoms. Most metals' empty p shells aren't projected on, so their neighbours' counts and shares take in part of that weight.", "The d shell of Tb is wide enough to take in part of the neighbours' states, so its weight in the filled states can be too high.", "These states are calculated without spin–orbit coupling, which would split I 5p.", "The remaining notes are on the crystal's structure and ground state.", "Tb is calculated as trivalent, with its 4f electrons held in the core, so their moment and levels are left out. Its PAW file is pslibrary's, regenerated with an added f projector that was set by agreement with VASP.", "The ground state's values with spin–orbit coupling are our DFT code's without it, plus the changes that VASP finds in r²SCAN, since our DFT code can't add it with our PAW files that hold 4f electrons in the core."], "caution": "The crystal's structure or ground state is in some doubt; see the notes after the results.", "values": {"filled_shells": {"Tb 5d": {"electrons_per_atom": 2.1, "centre_eV": null, "lower_mark_eV": null, "upper_mark_eV": -0.1}, "Co 3d": {"electrons_per_atom": 7.7, "centre_eV": -1.73, "lower_mark_eV": -1.9, "upper_mark_eV": -1.6}, "I 5p": {"electrons_per_atom": 5.3, "centre_eV": -4.22, "lower_mark_eV": -5.4, "upper_mark_eV": -3.1}}, "shares_within_0.3_eV_of_the_valence_band_top_percent": {"Tb 5d": 70, "I 5p": 9, "the rest": 20}, "shares_within_0.3_eV_of_the_conduction_band_bottom_percent": {"Tb 5d": 77, "I 5p": 12, "Co 3d": 4, "the rest": 7}, "shares_of_the_highest_filled_state_percent": {"Tb 5d": 69, "I 5p": 11, "the rest": 19}, "shares_of_the_lowest_empty_state_percent": {"Tb 5d": 79, "I 5p": 14, "the rest": 6}}, "structure": {"cell": {"a": 15.34, "c": 10.715}, "sites": [["Tb", "3a", 0, 0, 0], ["Tb", "18f", 0.043, 0.1563, 0.3629], ["Co", "3b", 0, 0, 0.5], ["I", "18f", 0.0162, 0.5874, 0.1601], ["I", "18f", 0.0508, 0.1819, 0.8389]], "relaxed_in": "r²SCAN+rVV10", "starting_structure": "a calculated one from the Materials Project"}, "ground_state": {"method": "r²SCAN+rVV10", "program": "our DFT code", "energy_above_hull_meV_per_atom": 0, "magnetic_order_without_4f_moments": "none"}, "notes_on_the_results": {"notes": ["Part of Tb 5d lies far down, among the s bands, which pull its lower mark down to −8.7 eV, and can pull its centre too, which comes out at −2.84 eV, so neither is given as a value.", "The remaining notes are on the crystal's structure and ground state.", "The ground state's band edges weren't searched for again with spin–orbit coupling, so its gap with that may be too wide.", "In r²SCAN+rVV10, a gap as narrow as this crystal's is often half the real one, or less."]}, "run_times": {"this_property": ["Our DFT code, r²SCAN+rVV10 single point with density of states (20 atoms, 4×4×4 k-mesh, 7×7×7 k-mesh for the density of states): 93 s on 16 vCPUs (AMD EPYC)."]}}